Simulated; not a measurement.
{"subject": "Diffusion of one Cr adatom at a close-packed step of Au(100)", "series": ["Adatoms at a close-packed step of Au(100), in which the adatom changes", "Cr adatoms at a close-packed step of metals' fcc (100) faces, in which the substrate's metal changes"], "substrate": "The cell has Au₈₀ and one adatom, in 11.60 × 13.29 Å at 84°, and is 24.1 Å high. It was cut from the fcc crystal (a = 4.101 Å in r²SCAN+rVV10), with close-packed rows along x, and its lowest 40 atoms are held. The slab is the vicinal (9 1 1) face, whose straight steps have no kinks and lie only four or five rows apart. The clean slab was relaxed in each semilocal method, also from one random shake, which found nothing lower by over 0.02 eV. No other reconstruction was tried, whatever the real face does.", "method": {"r²SCAN+rVV10": "Plane-wave PAW in the DFT code, with a cutoff of 510 eV (the middle of a smooth one), 3 × 3 k-points centred on Γ, Gaussian smearing of 0.15 eV extrapolated to zero, and a dipole correction. Spin is collinear, with a free moment. Each site and saddle is converged to 0.03 eV/Å on DFT's own forces, and each saddle's DFT curvature along its path is negative or nearly zero, unless a doubt says otherwise. Forces had an SCF tolerance of 1e-6 eV an atom, which is looser than the default. Each energy had the default, and the program's search for lower electronic states.", "PBEsol": "Converged in the same way at its own lattice constant (-0.4%), with a cutoff of 420 eV. Its points began at r²SCAN+rVV10's, and it had no search of its own for other sites or paths.", "RPBE": "Converged in the same way at its own lattice constant (+2.4%), with a cutoff of 420 eV. Its points began at r²SCAN+rVV10's, and it had no search of its own for other sites or paths.", "search": "The learned potential PET-OMat-S v1.0.0, corrected to this case's 24 r²SCAN+rVV10 points, proposed the structures. From 19 unlike places it found 4 sites and traced 6 paths between sites, and 1 exchange with one surface atom, of which DFT followed the lowest if it came within about 0.6 eV of the hops. Every energy here is DFT's, but which sites a saddle joins, and the stability of each point in other directions, rest on that corrected potential.", "left_out": "The energies have no zero-point or thermal part, and no spin–orbit coupling. The cell is neutral, and the surface has no defects but those named."}, "known_errors": ["Against 5 measured barriers along steps, r²SCAN+rVV10's median error is 35% (0.27 eV), and against 10 measured Ehrlich–Schwoebel barriers it is 0.15 eV (120% of their mean size), with 0.68 eV the worst. PBEsol's are 39% and 136%, and RPBE's 30% and 98%. Always guessing the median measured value would err by 18% and 0.05 eV (44%), so both miss our marks. It was noticed afterwards that one measured descent probably counts from a trap at the step's brink. Counted so, r²SCAN+rVV10's median error falls to 0.10 eV (85%), which still misses. Real steps have kinks, at which descent can be easier. On flat faces, mostly of metals, r²SCAN+rVV10's barriers have a median error of 26% against 87 measurements, which misses our mark of 20%.", "Against 26 measured adsorption energies of metal atoms, nearly all on metals, r²SCAN+rVV10's median error is 26% (0.53 eV; always guessing the measured median gives 15%), and it binds too strongly in 21. That misses our mark of 10%.", "A harder search from other starts, begun on another potential, was made for 7 random cases of this sort (1 slower one had not ended, and may do worse). It changed none of 27 barriers by over 0.03 eV, and 1 more had a value in only one of the searches. Rearranged structures are only met by chance, and it met one over 0.1 eV below the usual search's lowest in none of those cases.", "In 4 random cases at steps, one more layer with a finer k-mesh and more vacuum changed barriers by a mean of 0.02 eV (4% of their mean size) and at most 0.05 eV, and adsorption energies by a mean of 0.01 eV (1% or less of their mean size) and at most 0.01 eV. It changed one case's Ehrlich–Schwoebel barriers by more, from +0.09 to -0.06 eV by a hop, and from -0.07 to -0.16 by exchange. Wider terraces weren't tried. "], "meanings": "An adsorption energy is from the clean slab and the free atom, and is negative where the atom binds. The terrace's hop runs along the step, between the first and second rows behind the edge's own. A barrier for descending counts from the lowest site at the brink, or from the terrace's if the brink has none. An Ehrlich–Schwoebel barrier is the descent's saddle less that of the terrace's hop. In an exchange the adatom takes the place of an atom of the edge, and pushes it out to the step's foot. Exchange on the terrace and along the foot isn't covered, though on some (100) faces it is the terrace's easier move.", "energies_eV": {"barrier for hopping on the terrace": {"r²SCAN+rVV10": 0.686, "PBEsol": 0.787, "RPBE": 0.651}, "barrier for hopping along the step's foot": {"r²SCAN+rVV10": 0.425, "PBEsol": 0.5, "RPBE": 0.395}, "barrier for descending by a hop": {"r²SCAN+rVV10": 0.898, "PBEsol": 1.013, "RPBE": 0.804}, "Ehrlich–Schwoebel barrier, by a hop": {"r²SCAN+rVV10": 0.25, "PBEsol": 0.252, "RPBE": 0.167}, "barrier for descending by exchange": {"r²SCAN+rVV10": 0.361, "PBEsol": 0.37, "RPBE": 0.182}, "Ehrlich–Schwoebel barrier, by exchange": {"r²SCAN+rVV10": -0.287, "PBEsol": -0.391, "RPBE": -0.455}, "energy at the step's foot, from the terrace": {"r²SCAN+rVV10": -0.302, "PBEsol": -0.306, "RPBE": -0.226}, "adsorption energy at the step's foot": {"r²SCAN+rVV10": -3.274, "PBEsol": -3.515, "RPBE": -2.647}}, "agreement_between_methods": ["The barrier for hopping along the step's foot spans 0.105 eV among these 3 methods, or 24% of their mean size.", "The adsorption energy at the step's foot spans 0.868 eV among these 3 methods, or 28% of their mean size.", "Of descent by a hop and descent by exchange, descent by exchange is lower in r²SCAN+rVV10, PBEsol and RPBE.", "They agree on the sign of each energy that more than one of them gives."], "rates_per_second": {"about": "At 25, 100, 250 and 400 °C, for crossing one copy of that saddle from the site that its barrier counts from, by transition-state theory with no tunnelling or recrossing. Every method takes r²SCAN+rVV10's prefactors, which treat the adatom alone, on a held slab, as a quantum harmonic oscillator. The prefactors haven't been checked against measurements, and an error of 0.1 eV in a barrier changes a rate 49-fold at 25 °C and 5.6-fold at 400 °C.", "hopping on the terrace": {"prefactor": "4.2e12, 4.2e12, 4.1e12, 4.1e12 (from vibrations of 4.1, 4.3 and 4.9 THz at the site, and 3.9 and 5.4 THz across the saddle)", "r²SCAN+rVV10": "1.1e1, 2.3e3, 1.0e6, 3.0e7", "PBEsol": "2.1e-1, 9.8e1, 1.1e5, 5.3e6", "RPBE": "4.2e1, 6.7e3, 2.2e6, 5.5e7", "fastest_over_slowest": "2.0e2, 69, 20, 10"}, "hopping along the step's foot": {"prefactor": "4.4e12, 4.4e12, 4.4e12, 4.4e12 (from vibrations of 4.0, 4.3 and 4.9 THz at the site, and 3.5 and 5.6 THz across the saddle)", "r²SCAN+rVV10": "2.9e5, 8.0e6, 3.5e8, 2.9e9", "PBEsol": "1.6e4, 7.8e5, 6.7e7, 7.9e8", "RPBE": "9.3e5, 2.0e7, 6.8e8, 4.8e9", "fastest_over_slowest": "60, 26, 10, 6.1"}, "descending by a hop": {"prefactor": "4.5e12, 4.4e12, 4.4e12, 4.4e12 (from vibrations of 4.2, 4.3 and 4.9 THz at the site, and 3.9 and 5.2 THz across the saddle)", "r²SCAN+rVV10": "3.0e-3, 3.3e0, 9.9e3, 8.3e5", "PBEsol": "3.4e-5, 9.2e-2, 7.7e2, 1.1e5", "RPBE": "1.1e-1, 6.1e1, 7.9e4, 4.2e6", "fastest_over_slowest": "3.4e3, 6.6e2, 1.0e2, 37"}, "descending by exchange": {"prefactor": "4.2e12, 4.2e12, 4.1e12, 4.1e12 (assumed to be that for hopping on the terrace, so these rates may be tenfold off or more)", "r²SCAN+rVV10": "3.3e6, 5.5e7, 1.4e9, 8.2e9", "PBEsol": "2.3e6, 4.2e7, 1.1e9, 7.0e9", "RPBE": "3.5e9, 1.5e10, 7.3e10, 1.8e11", "fastest_over_slowest": "1.5e3, 3.5e2, 65, 26"}}, "sites_and_saddles_in_r²SCAN+rVV10": {"terrace site": {"nearest_neighbours_A": "4 Au at 2.67", "distance_beyond_the_edge's_row_A": -4.26, "height_over_the_edge's_row_A": 1.79, "most_displaced_atom_of_the_slab": "Au, by 0.11 Å", "adatom's_Bader_charge_e": 0.82, "adatom's_Hirshfeld_moment_muB": 4.35, "cell's_moment_muB": 4.72, "change_in_the_work_function_eV": -0.43, "atoms_around_the_adatom_A": "Cr 0.00 0.00 0.00; Au -1.52 -1.22 -1.81; Au 1.52 1.69 -1.39; Au 1.52 -1.23 -1.82; Au -1.53 1.69 -1.39; Au 0.00 0.55 -3.62"}, "saddle on the terrace": {"energy_over_the_terrace_site_eV": 0.686, "nearest_neighbours_A": "2 Au at 2.58", "distance_beyond_the_edge's_row_A": -4.24, "height_over_the_edge's_row_A": 2.17, "most_displaced_atom_of_the_slab": "Au, by 0.14 Å", "adatom's_Bader_charge_e": 0.71, "adatom's_Hirshfeld_moment_muB": 4.65, "cell's_moment_muB": 4.96, "change_in_the_work_function_eV": -0.6, "adatom's_rough_share_of_the_motion_along_the_path": 0.93, "atoms_around_the_adatom_A": "Cr 0.00 0.00 0.00; Au 0.00 1.83 -1.82; Au 0.00 -1.24 -2.26; Au 2.88 1.67 -1.77; Au -2.88 1.68 -1.77; Au -2.88 -1.12 -2.17; Au 2.88 -1.13 -2.18"}, "site at the brink": {"energy_over_the_terrace_site_eV": 0.037, "nearest_neighbours_A": "2 Au at 2.65, 1 Au at 2.67, 1 Au at 2.68", "distance_beyond_the_edge's_row_A": -1.38, "height_over_the_edge's_row_A": 1.71, "most_displaced_atom_of_the_slab": "Au, by 0.11 Å", "adatom's_Bader_charge_e": 0.81, "adatom's_Hirshfeld_moment_muB": 4.35, "cell's_moment_muB": 4.7, "change_in_the_work_function_eV": -0.48, "atoms_around_the_adatom_A": "Cr 0.00 0.00 0.00; Au -1.52 -1.28 -1.76; Au 1.53 -1.28 -1.76; Au 1.50 1.68 -1.44; Au -1.50 1.69 -1.44; Au 0.00 0.58 -3.59"}, "saddle of the descent by a hop": {"energy_over_the_terrace_site_eV": 0.935, "nearest_neighbours_A": "2 Au at 2.58", "distance_beyond_the_edge's_row_A": 0.59, "height_over_the_edge's_row_A": 1.99, "most_displaced_atom_of_the_slab": "Au, by 0.12 Å", "adatom's_Bader_charge_e": 0.67, "adatom's_Hirshfeld_moment_muB": 4.75, "cell's_moment_muB": 5.06, "change_in_the_work_function_eV": -0.72, "adatom's_rough_share_of_the_motion_along_the_path": 0.97, "atoms_around_the_adatom_A": "Cr 0.00 0.00 0.00; Au 1.56 -0.28 -2.04; Au -1.57 -0.29 -2.04; Au 0.00 1.67 -3.45; Au 1.45 -3.11 -2.37; Au -1.45 -3.12 -2.37"}, "saddle of the descent by exchange": {"energy_over_the_terrace_site_eV": 0.398, "nearest_neighbours_A": "1 Au at 2.56, 1 Au at 2.57, 1 Au at 2.62, 1 Au at 2.77, 1 Au at 2.89", "distance_beyond_the_edge's_row_A": -1.04, "height_over_the_edge's_row_A": 1.05, "most_displaced_atom_of_the_slab": "Au, by 1.14 Å, with its neighbours 1 Cr at 2.56, 1 Au at 2.67, 2 Au at 2.77 Å", "adatom's_Bader_charge_e": 0.89, "adatom's_Hirshfeld_moment_muB": 4.14, "cell's_moment_muB": 4.61, "change_in_the_work_function_eV": -0.21, "adatom's_rough_share_of_the_motion_along_the_path": 0.43, "atoms_around_the_adatom_A": "Cr 0.00 0.00 0.00; Au -1.30 2.17 -0.40; Au -1.12 -1.97 -1.21; Au 2.16 1.22 -0.84; Au 1.89 -1.68 -1.14; Au 0.44 0.15 -2.85; Au -2.34 0.14 -2.89; Au 0.51 3.04 -2.31; Au -3.87 1.25 -0.85"}, "site at the step's foot": {"energy_over_the_terrace_site_eV": -0.302, "nearest_neighbours_A": "2 Au at 2.68, 2 Au at 2.74, 1 Au at 2.83", "distance_beyond_the_edge's_row_A": 2.96, "height_over_the_edge's_row_A": -0.1, "most_displaced_atom_of_the_slab": "Au, by 0.18 Å", "adatom's_Bader_charge_e": 0.86, "adatom's_Hirshfeld_moment_muB": 4.29, "cell's_moment_muB": 4.7, "change_in_the_work_function_eV": -0.26, "atoms_around_the_adatom_A": "Cr 0.00 0.00 0.00; Au 1.56 -1.02 -1.92; Au -1.57 -1.02 -1.92; Au 1.47 1.83 -1.42; Au -1.48 1.82 -1.42; Au 0.00 -2.81 -0.33; Au 0.00 0.61 -3.74; Au 2.91 -2.94 -0.34; Au -2.92 -2.95 -0.34"}, "saddle along the step's foot": {"energy_over_the_terrace_site_eV": 0.123, "nearest_neighbours_A": "1 Au at 2.57, 1 Au at 2.79, 1 Au at 2.84, 1 Au at 2.85", "distance_beyond_the_edge's_row_A": 2.55, "height_over_the_edge's_row_A": 0.3, "most_displaced_atom_of_the_slab": "Au, by 0.38 Å", "adatom's_Bader_charge_e": 0.82, "adatom's_Hirshfeld_moment_muB": 4.44, "cell's_moment_muB": 4.82, "change_in_the_work_function_eV": -0.34, "adatom's_rough_share_of_the_motion_along_the_path": 0.84, "atoms_around_the_adatom_A": "Cr 0.00 0.00 0.00; Au -0.01 -0.61 -2.49; Au -0.01 2.21 -1.70; Au 1.43 -2.37 -0.63; Au -1.44 -2.38 -0.64; Au 2.90 -0.46 -2.08; Au -2.92 -0.46 -2.08; Au 2.87 2.31 -1.80; Au -2.89 2.31 -1.80"}}, "clean_surface": {"work_function_eV": {"r²SCAN+rVV10": 5.13, "PBEsol": 5.18, "RPBE": 4.89}}, "free_atom": {"moment_muB": {"r²SCAN+rVV10": 6.0, "PBEsol": 6.0, "RPBE": 6.0}}, "run_times": ["r²SCAN+rVV10 relaxation of a bulk metal in the DFT code (1 atoms): 8 s on 8 vCPUs (AMD EPYC).", "r²SCAN+rVV10 relaxation of a clean slab (80 atoms): 1,035 s on 16 vCPUs (AMD EPYC 9755).", "search for sites and paths on the learned potential PET-OMat-S v1.0.0 (81 atoms): 145 s on 8 vCPUs (Intel Xeon).", "r²SCAN+rVV10 single points that steer the search in the DFT code, 7 runs (81 atoms): 18 to 21 s each on one H100.", "search for sites and paths on the learned potential PET-OMat-S v1.0.0, corrected to the DFT points so far, 3 runs (81 atoms): 108 to 227 s each on 8 vCPUs (AMD EPYC).", "r²SCAN+rVV10 points that settle a minimum, and its search for lower states, in the DFT code, 3 runs (81 atoms): 40 to 48 s each on one H100.", "r²SCAN+rVV10 points that settle a saddle, and its search for lower states, in the DFT code, 4 runs (81 atoms): 47 to 56 s each on one H100.", "r²SCAN+rVV10 single point of a clean slab, with the search for lower states, in the DFT code (80 atoms): 43 s on one H100.", "r²SCAN+rVV10 states of a free atom in the DFT code (1 atoms): 31 s on 8 vCPUs (AMD EPYC).", "r²SCAN+rVV10 single points for the adatom's vibrations in the DFT code, 6 runs (81 atoms): 47 to 60 s each on one H100.", "PBEsol relaxation of a bulk metal in the DFT code (1 atoms): 7 s on 8 vCPUs (AMD EPYC).", "PBEsol relaxation of a clean slab, 2 runs (80 atoms): 87 to 817 s each on 16 vCPUs (Intel Xeon 6975P-C, Intel Xeon Platinum 8488C).", "PBEsol single point of a clean slab, with the search for lower states, in the DFT code (80 atoms): 424 s on 16 vCPUs (Intel Xeon 6975P-C).", "PBEsol states of a free atom in the DFT code (1 atoms): 10 s on 8 vCPUs (AMD EPYC).", "PBEsol points that settle a minimum, and its search for lower states, in the DFT code, 3 runs (81 atoms): 29 to 44 s each on one H100.", "PBEsol points that settle a saddle, and its search for lower states, in the DFT code, 4 runs (81 atoms): 33 to 41 s each on one H100.", "RPBE relaxation of a bulk metal in the DFT code (1 atoms): 7 s on 8 vCPUs (AMD EPYC).", "RPBE relaxation of a clean slab, 2 runs (80 atoms): 122 to 603 s each on 16 vCPUs (AMD EPYC 9755).", "RPBE single point of a clean slab, with the search for lower states, in the DFT code (80 atoms): 672 s on 16 vCPUs (AMD EPYC 9755).", "RPBE states of a free atom in the DFT code (1 atoms): 10 s on 8 vCPUs (AMD EPYC).", "RPBE points that settle a minimum, and its search for lower states, in the DFT code, 3 runs (81 atoms): 28 to 34 s each on one H100.", "RPBE points that settle a saddle, and its search for lower states, in the DFT code, 4 runs (81 atoms): 33 to 56 s each on one H100."]}